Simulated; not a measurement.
{"formula": "NiPt", "space_group": "P4/nmm", "property": "magnetic moments under pressure", "method": {"name": "r²SCAN, from cells of slightly less and more volume with the shape and atoms relaxed, at 0 K", "program": "dft", "known_error": "In our tests of r²SCAN on three strongly magnetic metals, the net moment's fall with pressure was within 12% of the measured one in two of them, but three times too small in YFe₂, and in 29 crystals whose d ln m/d ln V was 1 or more, another meta-GGA found no magnetic order in half, and typically differed by a factor of two in the rest."}, "notes": ["The values leave out spin–orbit coupling.", "The remaining notes are on the crystal's structure and ground state.", "r²SCAN can give a metal moments that are too large, or that the real one lacks, and can choose the wrong order."], "caution": "The crystal's structure or ground state is in some doubt; see the notes after the results.", "values": {"log_moment_slope_with_log_volume": 0.79, "hydrostatic_bulk_modulus_GPa": 236}, "structure": {"origin_choice": 2, "cell": {"a": 2.715, "c": 7.082}, "sites": [["Ni", "2c", 0.25, 0.25, 0.1043], ["Pt", "2c", 0.25, 0.25, 0.6476]], "relaxed_in": "r²SCAN", "starting_structure": "a calculated one from the Alexandria database"}, "ground_state": {"method": "r²SCAN", "program": "dft", "energy_above_hull_meV_per_atom": 70, "magnetic_order": "ferromagnetic"}, "notes_on_the_results": {"notes": ["With 2% less and more volume (steps of 0.02 in ln V), and the shape and atoms relaxed, in the same magnetic order, the pressure changes by +4.97 and −4.48 GPa, which is a bulk modulus of 236 GPa. Each 1% of volume changes a by 0.26% and c by 0.48%.", "The integral of the spin density's size, which is 0.61 μB per atom, changes by −1.57% when squeezed and by +1.58% when stretched, so d ln m/d ln V is 0.79. The net moment changes by −0.012 and +0.013 μB per formula unit.", "The remaining notes are on the crystal's structure and ground state.", "The crystal lies 70 meV per atom above another structure of this formula, one from the Materials Project in space group P4/mmm."]}, "run_times": {"this_property": ["r²SCAN relaxation in a fixed cell, 7 runs (4 atoms, 4,046 k-points, spin-polarised): from 12 s (1 step) to 24 s (4 steps) on 16 vCPUs (AMD EPYC), summing to 2.1 min."]}}